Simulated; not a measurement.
{"formula": "Sc6Cu2O", "space_group": "P2_1/c", "property": "core-level shift in X-ray photoemission", "of": {"line": "Sc 2p", "reference": "scandium, in space group 194"}, "method": {"name": "r²SCAN without spin–orbit coupling, with a core electron lifted to the Fermi level on one atom in a supercell of 36 atoms, and the valence electrons relaxed (ΔSCF). Our own script subtracts the reference crystal's result", "program": "VASP 6.6.1", "known_error": "In our tests on 43 lines of metals it missed the measured shifts by 0.3 eV on average, and Pd's and Pt's in intermetallics were about 0.6 too high."}, "notes": ["The sites of Sc are numbered as the structure lists them, and a value without a site is the mean over its atoms.", "A positive shift is a higher binding energy than the reference's. The initial-state part is from the level's depth in the ground state, and the screening part is positive where the hole is screened less well than in the reference. Satellites, vibrations and surfaces are left out.", "The level's depth is from the crystal's own cell, and the screening part from two runs of the supercell with the same settings, with the hole and without. There the hole's atom is a species of its own, and the others may have softer PAW files.", "The reference was calculated at its measured structure.", "The remaining notes are on the crystal's structure and ground state.", "r²SCAN binds monovalent Cu in oxides too weakly against divalent Cu and the metal, by about 0.1 eV for each Cu atom in our test against measurement. So it makes Cu₂O unstable against CuO and Cu, though the real one is stable.", "r²SCAN puts Cu's and Ag's filled d levels too high, so such a compound's gap is typically 0.6 to 1.1 eV too narrow, and can close."], "structure": {"cell": {"a": 6.027, "b": 6.212, "c": 10.577, "beta": 124.21}, "sites": [["Sc", "4e", 0.1384, 0.0175, 0.2461], ["Sc", "4e", 0.2701, 0.7194, 0.0552], ["Sc", "4e", 0.3363, 0.2174, 0.0548], ["Cu", "4e", 0.2745, 0.0421, 0.7518], ["O", "2a", 0, 0, 0]], "relaxed_in": "r²SCAN", "starting_structure": "a calculated one from the Alexandria database"}, "values": {"binding_energy_from_the_fermi_level_eV": 398.68, "binding_energy_shift_eV": 0.38, "initial_state_part_eV": 0.22, "screening_part_eV": 0.17, "binding_energy_from_the_fermi_level_by_site_eV": {"Sc1": 398.61, "Sc2": 398.74, "Sc3": 398.7}, "binding_energy_shift_by_site_eV": {"Sc1": 0.31, "Sc2": 0.44, "Sc3": 0.4}, "initial_state_part_by_site_eV": {"Sc1": 0.16, "Sc2": 0.26, "Sc3": 0.23}, "screening_part_by_site_eV": {"Sc1": 0.15, "Sc2": 0.17, "Sc3": 0.17}, "counted_from": "the Fermi level", "reference_counted_from": "the Fermi level"}, "ground_state": {"method": "r²SCAN", "program": "our DFT code", "energy_above_hull_meV_per_atom": 20, "magnetic_order": "none"}, "run_times": {"this_property": ["VASP, r²SCAN ground state with its core levels, 2 runs: 26 s (2 atoms, 5,200 k-points) and 12 min (18 atoms, 280 k-points) on 16 vCPUs (AMD EPYC).", "VASP, r²SCAN ΔSCF core-level binding energy from a ground state and a core-hole run, 4 runs (36 atoms): from 11 min (48 k-points) to 39 min (36 k-points) on 16 vCPUs, summing to 1.9 h.", "Together these used 33 vCPU-hours.", "Its runs, timed or not, include those on its reference."]}}